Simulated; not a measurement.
{"formula": "Ca4Al6WO16", "space_group": "I-43m", "property": "relaxed structure and ground state", "method": {"name": "PBE+D3", "program": "dft", "in_general": "The crystal is relaxed with density functional theory in a plane-wave PAW code, using PBE+D3, with spin. That is PBE, a GGA functional, with the D3(BJ) correction for dispersion forces. DFT starts from a learned potential's guess (PET-MAD or PET-OMat) where that lies near the starting structure, and from the starting structure too where the guess goes far. A few collinear magnetic orders are tried wherever a moment survives, and the relaxation keeps the starting symmetry unless such an order lowers it. All this is at 0 K, for perfectly ordered crystals, without zero-point energy, spin–orbit coupling or a Hubbard U."}, "caution": "Some of these results are doubtful; see the notes after them.", "values": {"volume_Å3_per_atom": 15.3, "density_g_per_cm3": 3.06, "formation_energy_eV_per_atom": -2.954, "band_gap_eV": 4.1, "least_direct_gap_eV": 4.1, "magnetic_order": "none"}, "structure": {"cell": {"a": 9.383}, "sites": [["Ca", "8c", 0.2503, 0.2503, 0.2503], ["Al", "12d", 0.25, 0.5, 0], ["W", "2a", 0, 0, 0], ["O", "8c", 0.1099, 0.1099, 0.1099], ["O", "24g", 0.1528, 0.1528, 0.5468]], "relaxed_in": "PBE+D3", "starting_structure": "a calculated one from the Materials Project", "before_relaxation": {"space_group": "I-43m", "cell": {"a": 9.46}, "sites": [["Ca", "8c", 0.249, 0.249, 0.249], ["Al", "12d", 0.25, 0.5, 0], ["W", "2a", 0, 0, 0], ["O", "8c", 0.1104, 0.1104, 0.1104], ["O", "24g", 0.1534, 0.1534, 0.5437]]}}, "notes_on_the_results": {"notes": ["Relaxed Ca₄Al₆WO₁₆: space group I-43m, 27 atoms in the primitive cell, 15.30 Å³ per atom, 3.06 g/cm³", "Neighbours: Ca has 7 O (1 at 2.28, 3 at 2.30 and 3 at 3.07 Å). Al has 4 O at 1.76 Å [AlO₄ tetrahedron, angles 106 to 117°]. W has 4 O at 1.79 Å [WO₄ tetrahedron]. O1 has 1 W at 1.79 Å and 1 Ca at 2.28 Å. O2 has 2 Al at 1.76 Å (142° apart) and 2 Ca at 2.30 and 3.07 Å. The shortest Ca–Al distance is 3.32 Å and Al–Al 3.32 Å.", "Formation energy: −2.954 eV per atom, from fcc Ca (space group Fm-3m), fcc Al (space group Fm-3m), bcc W (space group Im-3m) and O₂ molecules.", "Magnetism: no moments survive from a start with parallel spins.", "Band gap (PBE+D3): 4.10 eV, direct, at Γ."], "on_the_method": {"caveats": ["D3's coefficients change steeply with this crystal's size, which may have given it a false cell, energy, modulus or magnetic order."]}}, "run_times": {"this_calculation": ["The learned potential PET-MAD, first guess at the structure, which DFT may not use (27 atoms): 17 s on 4 vCPUs (AMD EPYC).", "PBE+D3 single point, 2 runs (27 atoms): 16 s (3×3×3 k-mesh, spin-polarised) and 20 s (5×5×5 k-mesh) on 4 vCPUs (AMD EPYC).", "PBE+D3 relaxation (27 atoms, 3×3×3 k-mesh, 6 steps): 13 s on 4 vCPUs (AMD EPYC).", "PBE+D3 single point with band energies, 2 runs (27 atoms, 3×3×3 k-mesh): 13 s (bands at 2 k-points) and 24 s (bands at 22 k-points) on 4 vCPUs (AMD EPYC).", "s-dftd3, D3 dispersion energies at several volumes (27 atoms): 1 s on 4 vCPUs (AMD EPYC).", "Together these used 6.9 vCPU-minutes."]}}